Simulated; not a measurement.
{"fragment": "SiHCH3", "formula": "SiCH4", "face": "tetragonal MoSi₂(112)", "about": "Part of a network of reactions for the thermal atomic layer deposition of MoSi2 on itself. The slab was cut from the crystal at rev-vdW-DF2's lattice (a = 3.215, c = 7.867 Å), and is 8.3 Å thick, with its lowest 57% of atoms held and Si outermost. In rev-vdW-DF2 it had the lowest surface energy of 19 endings of 9 low-index faces that aren't polar, each in its smallest cell, at chemical potentials midway between those of the film's equilibria with its two neighbouring solids. In rev-vdW-DF2's tests of this slab with Cl, CO and an adatom, a finer k-mesh than the energies' moved an energy of adsorption by up to 0.02 eV (1.8%), a wider cell (where the site was the same) by 0.03 eV (2.3%), and more held layers by 0.09 eV (7.4%), where the percentages are of those energies' mean size. Its outer atoms shift off their symmetric places, in patterns that lie within 0.02 eV a cell of one another. The film is taken to be this form of the crystal, though it may grow in another, or be amorphous.", "method": "Plane-wave PAW DFT. rev-vdW-DF2 made the structures and vibrations, from starts that learned potentials proposed, and r²SCAN+rVV10, optB88-vdW and RPBE are single points on those structures. optB88-vdW is close kin to rev-vdW-DF2, so their agreement shows little, and RPBE has no dispersion, so it binds large fragments too weakly. A star marks what is adsorbed. Each fragment is alone in its cell on a clean face, where a film that grows is crowded and rough. Energies are electronic, with no zero-point energy unless they say so. The slab is Mo24Si60, with its lowest 48 atoms held, in a cell of 1.24 nm² by 25 Å, with a dipole correction. Its k-mesh is 2×2 shifted for structures and 3×3 for energies, which are extrapolated from a Gaussian smearing of 0.2 eV. Each energy had a search for lower electronic states. rev-vdW-DF2's also tested for a magnet, and the other methods have spin only where it found one. Free molecules and solids were relaxed in rev-vdW-DF2 too, in cells and meshes of their own, and each method has one cutoff for them and the slab. Atoms count as bonded within 1.22 times the sum of their covalent radii plus 0.1 Å, and hollows of different stacking aren't told apart. Wavenumbers are with the slab held still, so by the reduced mass the stretch of a bond to one of its atoms is too low, by up to about half where that atom is much the lighter.", "search": "The learned potential PET-MAD relaxed 40 starts, which were made by docking it at random sites. It then tried 16 changes to the lowest. Another learned potential relaxed 96 more starts. DFT relaxed 5 of the proposed structures.", "known_errors": ["Against 9 binding energies of H, O and small molecules on Ru, Rh and Ir, derived from measurements, the mean absolute error was 0.33 eV (29% of the mean size) in rev-vdW-DF2, 0.49 (43%) in r²SCAN+rVV10, 0.33 (29%) in optB88-vdW and 0.29 (25%) in RPBE. In rev-vdW-DF2, all of them were too strong. RPBE's error is mostly that of NH₃ and two alkanes, which it binds too weakly or not at all. In rev-vdW-DF2, 7 differences between them of over 0.2 eV (0.61 on average) were 25% off, and 100% had the right sign. So rev-vdW-DF2 missed our pass mark (0.2 eV and 25%, with differences under 50% off and 85% right in sign). Trends between faces are barely tested. No measured case had a halogen, a precursor or a large ligand, or was on Mo or a compound.", "A random 75 early fragments were searched again, about three times as hard and from another seed. In rev-vdW-DF2 that found a state over 0.1 eV lower (3% of a mean formation energy) in 6 of them, by at most 0.8 eV. The larger ones among them had had about 50 to 65 starts on PET-MAD, where later ones have 112."], "first_starts_that_became_something_else_on_PET-MAD": {"SiCH3* + H*": 1}, "formation_energy_eV": {"reaction": "CH4(g) + SiH4(g) → SiHCH3* + 2 H2(g)", "rev-vdW-DF2": -0.43, "r²SCAN+rVV10": -0.47, "optB88-vdW": -0.38, "RPBE": 0.17, "range": "0.64 eV, 177% of their mean size (0.09 eV without RPBE)", "signs": "differ, but only by RPBE's"}, "in_rev-vdW-DF2": {"bonded": "Si to 1 Mo and 1 Si", "bonds_to_the_slab_Å": {"Si5–Si(s)": [2.28], "Si5–Mo(s)": [2.62]}, "own_bonds_Å": {"C1–H2": 1.1, "C1–H3": 1.1, "C1–H4": 1.1, "C1–Si5": 1.89, "Si5–H6": 1.5}, "bader_charge_e": 0.23, "bader_charges_e": {"C1": -0.71, "H2": 0.02, "H3": 0.02, "H4": 0.02, "Si5": 1.54, "H6": -0.65}, "work_function_eV": {"clean": 4.58, "with_it": 4.44}, "d_band_centre_of_the_bonded_atoms_when_clean_eV": -0.28, "largest_move_of_a_slab_atom_Å": 0.21, "wavenumbers_cm-1": "58 114 158 177 205 308 519 645 685 752 865 1227 1396 1401 2086 2933 3006 3016", "poses_and_their_eV_above_it_on_the_structures_mesh": [["Si to 1 Mo and 1 Si", 0.0], ["Si to 1 Mo and 1 Si", 0.02], ["Si to 2 Si", 0.11], ["Si to 2 Si", 0.14], ["Si to 1 Mo and 1 Si", 0.17]], "structure_Å": "C1 0.00 0.00 2.59; H2 -0.31 -0.54 3.49; H3 0.61 0.86 2.89; H4 -0.90 0.38 2.08; Si5 0.99 -1.13 1.45; H6 2.08 -1.80 2.22; Mo(s) 1.34 -0.73 -1.12; Si(s) -0.15 -2.61 0.14"}, "run_times": ["a search for a fragment's poses with the learned potential PET-MAD (90 atoms): 225 s on 16 vCPUs (AMD EPYC).", "relaxations with a learned potential, and not DFT (90 atoms): 19 s on one shared H100.", "rev-vdW-DF2 relaxation of a slab, 6 runs (84 to 90 atoms): 23 to 192 s each on 16 vCPUs (AMD EPYC).", "rev-vdW-DF2 single point on a slab, with a search for lower electronic states, 3 runs (84 to 90 atoms): 16 to 288 s each on 16 vCPUs (AMD EPYC).", "r²SCAN+rVV10 single point on a slab, with a search for lower electronic states, 2 runs (84 to 90 atoms): 92 to 122 s each on 16 vCPUs (AMD EPYC).", "optB88-vdW single point on a slab, with a search for lower electronic states, 2 runs (84 to 90 atoms): 29 to 52 s each on 16 vCPUs (AMD EPYC).", "RPBE single point on a slab, with a search for lower electronic states, 2 runs (84 to 90 atoms): 41 to 55 s each on 16 vCPUs (AMD EPYC).", "rev-vdW-DF2 force constants of an adsorbate by finite differences in the DFT code (90 atoms): 540 s on 16 vCPUs (AMD EPYC)."]}